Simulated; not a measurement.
{"material": "amorphous Co₇₃Nb₁₆Si₁₁", "nominal_atomic_percent": {"Co": 73.0, "Nb": 16.0, "Si": 11.0}, "how_its_cells_were_made": "The learned potential PET-OMat-S 1.0 cooled 4 melts of about 100 atoms (starting temperature 1900 to 2200 K) at 21 to 24 K/ps, with its pressure corrected to DFT's, to 45% of their starting temperature, and then to 300 K in a few ps. VASP, in r²SCAN at one k-point, with collinear spin from a ferromagnetic start, then relaxed each glass's atoms and volume at 0 K. So fast a quench leaves more disorder than a real glass has, and the composition may really crystallise or unmix.", "cell": "Number 2 of 4. One cell's values scatter about the glass's.", "atoms_in_the_cell": {"Co": 74, "Nb": 16, "Si": 11}, "structure": {"method": "A learned potential's quench, relaxed in r²SCAN by VASP.", "cubic_cell_side_angstrom": 10.653, "positions_angstrom": {"Co": [[10.18, 8.87, 0.35], [5.35, 4.45, 2.91], [5.65, 0.77, 0.42], [6.24, 0.86, 4.61], [1.44, 1.99, 1.91], [5.74, 4.11, 8.31], [7.91, 0.93, 1.06], [5.35, 3.47, 0.32], [4.93, 9.09, 0.85], [4.06, 1.2, 6.33], [8.45, 1.54, 5.46], [8.93, 4.93, 1.25], [1.29, 2.85, 10.31], [0.1, 8.39, 2.76], [7.32, 4.97, 9.73], [7.35, 9.44, 0.53], [1.26, 3.8, 3.57], [9.14, 5.73, 5.43], [3.92, 8.48, 3.01], [10.18, 6.02, 3.14], [7.36, 3.19, 1.8], [6.89, 2.96, 3.99], [10.56, 6.67, 7.39], [4.15, 7.76, 9.55], [0.63, 5.05, 9.59], [9.82, 2.43, 1.3], [1.7, 10.38, 3.0], [5.49, 8.2, 7.09], [9.43, 3.63, 9.99], [3.61, 10.41, 9.96], [9.12, 10.49, 7.39], [3.19, 4.61, 4.85], [5.07, 2.04, 2.4], [5.69, 9.51, 9.26], [0.16, 2.57, 8.29], [2.48, 5.89, 0.32], [1.67, 9.33, 9.38], [3.44, 2.02, 0.22], [4.76, 6.37, 4.05], [6.02, 8.8, 4.81], [3.6, 0.26, 1.78], [7.61, 5.46, 3.45], [2.78, 1.92, 3.79], [3.36, 4.05, 9.38], [8.04, 8.9, 9.05], [1.48, 0.41, 0.28], [6.5, 7.36, 0.06], [8.61, 9.51, 2.42], [1.91, 8.77, 4.58], [10.21, 9.97, 4.65], [3.95, 3.45, 6.96], [4.37, 6.66, 1.44], [0.27, 1.59, 4.0], [5.68, 4.66, 5.53], [0.82, 9.01, 6.71], [10.16, 3.38, 6.0], [6.63, 5.43, 1.27], [0.36, 6.67, 0.92], [7.39, 0.49, 9.28], [6.19, 10.32, 2.58], [2.63, 1.91, 8.39], [6.19, 2.48, 6.47], [7.35, 2.63, 10.22], [1.87, 2.61, 5.85], [0.99, 0.4, 8.07], [8.58, 7.76, 4.09], [0.6, 4.4, 1.38], [8.72, 7.25, 1.62], [1.84, 0.27, 5.57], [2.15, 6.85, 6.19], [0.76, 5.22, 5.19], [8.5, 1.16, 3.18], [10.39, 0.17, 1.93], [7.46, 5.49, 7.26]], "Nb": [[3.18, 3.95, 1.87], [9.76, 0.56, 9.9], [9.41, 3.62, 3.56], [6.42, 7.75, 2.61], [1.89, 7.08, 8.75], [3.47, 9.64, 7.46], [5.13, 1.68, 8.75], [2.19, 6.5, 3.25], [6.56, 10.54, 6.92], [8.5, 8.11, 6.66], [8.22, 2.39, 7.89], [2.31, 8.52, 1.04], [4.32, 6.03, 7.23], [4.08, 10.49, 4.33], [9.15, 6.65, 9.68], [1.71, 4.53, 7.38]], "Si": [[4.67, 2.76, 4.64], [6.75, 6.67, 5.34], [7.9, 3.88, 5.72], [0.07, 7.47, 5.05], [3.9, 8.0, 5.34], [6.65, 7.08, 8.56], [10.52, 1.2, 6.29], [9.59, 4.7, 7.78], [4.9, 5.63, 10.07], [10.27, 8.79, 8.6], [7.93, 9.98, 4.66]]}}, "density": {"method": "The volume that VASP's r²SCAN gave after the learned potential's quench.", "known_error": "Against 31 measured amorphous metals it was 3% high on average, and its root-mean-square error in a change was 9%.", "g_per_cm3": 8.46}}